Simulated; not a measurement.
{"formula": "CuMg2GaSe4", "space_group": "I-42m", "property": "point defect", "of": {"defect": "Cu on Mg's site"}, "method": {"name": "DD-RSH-CAM supercell at one k-point, with the atoms held where r²SCAN left them after a search in PBEsol, and corrected for its size", "program": "VASP 6.6.1, with our DFT code for the band gap and the permittivities, and pydefect 0.10.1 for the correction"}, "notes": ["Charges from +1 to −3 were calculated, in a supercell of 48 atoms whose images lie 10.8 Å apart. There, at one mean-value k-point, away from Γ, VASP relaxed 16 defect structures with PBEsol, and then, with r²SCAN, the best at each charge that the defect held. A relaxation stops, often at its first step in the second functional, once it is predicted to gain under 4 meV more in the first or 8 meV in the second, and that gain is counted. One that runs out of steps may have up to 50 meV left. The size correction (after Kumagai and Oba) uses a static permittivity of 8.4 to 8.6 by axis.", "VASP then ran DD-RSH-CAM on five of the defect's structures and on the perfect cell, with the atoms held. Those are the states that were stable in r²SCAN or might become so, with any other spin that lay lowest in PBEsol but that neither of the two could hold, and the hybrid hasn't tested any other charge. The valence-band top is the perfect cell's highest level, moved by r²SCAN's step from its k-point to the true top, and the gap of 3.0 eV is DD-RSH-CAM's by our DFT code. DD-RSH-CAM's share of exact exchange falls from 100% at short range to 16% at long range, which is the inverse of the crystal's electronic permittivity, and is half way between at 0.4 Å. In our tests DD-RSH-CAM gives Cu₂O its measured gap, but makes those of CuCl, CuBr and CuI 0.5 to 0.8 eV too wide.", "Where Cu has a partly filled d or f shell, its levels are less sure, since its structures and spins come from semilocal functionals, and a hybrid too can misplace such a shell.", "Each charge's spin was chosen at a k-point that splits degenerate levels, and in PBEsol unless another came close there, so a higher one may be the true one. Only the nearest neighbours are listed, so longer bonds may be left out.", "The remaining notes are on the crystal's structure and ground state.", "r²SCAN puts Cu's and Ag's filled d levels too high, so such a compound's gap is typically 0.6 to 1.1 eV too narrow, and can close."], "caution": "Some of these results are doubtful; see the notes after them.", "values": {"host_band_gap_eV": 3.05, "stable_charges": [1, 0, -1], "transition_levels": [{"charges": "+1/0", "above_valence_band_eV": 0.83, "below_conduction_band_eV": 2.21}, {"charges": "0/-1", "above_valence_band_eV": 1.79, "below_conduction_band_eV": 1.25}]}, "structure": {"cell": {"a": 5.779, "c": 11.509}, "sites": [["Cu", "2a", 0, 0, 0], ["Mg", "4d", 0, 0.5, 0.25], ["Ga", "2b", 0, 0, 0.5], ["Se", "8i", 0.2481, 0.2481, 0.3837]], "relaxed_in": "r²SCAN", "starting_structure": "a calculated one, made by putting other elements into a structure from the Materials Project or the Crystallography Open Database and relaxing it with the learned potential PET-OMat"}, "ground_state": {"method": "r²SCAN", "program": "our DFT code", "energy_above_hull_meV_per_atom": 30, "magnetic_order": "none"}, "notes_on_the_results": {"notes": ["As the Fermi level rises through the gap, the defect's charge goes from +1 to 0, then −1. (+1/0) lies 0.83 eV above the valence-band top and 2.21 eV below the conduction-band bottom. (0/−1) lies 1.79 eV above the valence-band top and 1.25 eV below the conduction-band bottom.", "Counting from the valence-band top, the study from r²SCAN's energies, in HSE06's gap of 2.2 eV, has (0/−1) at 1.01 eV. That puts (0/−1) 1.20 eV below HSE06's conduction-band bottom.", "At a charge of −1, it has 4 Se at 2.43 Å, where Mg had 4 Se at 2.56 Å. At a charge of 0, with one unpaired electron and 94% of the atoms' spin on one Cu, it has 4 Se at 2.43 to 2.47 Å, where Mg had 4 Se at 2.56 Å. At a charge of +1, with two unpaired electrons and 93% of the atoms' spin on two Cu, it has 4 Se at 2.43 Å, where Mg had 4 Se at 2.56 Å.", "At a charge of +1, DD-RSH-CAM leaves a force of 0.8 eV/Å, net of any in the perfect cell, on an atom, so that state might gain up to some tenths of an eV by relaxing."], "on_the_method": {"known_error": "This sort of defect wasn't checked systematically, but donors' levels deeper than 0.1 eV were 0.4 eV from measured ones on average, and anion vacancies' 0.2 eV."}}, "run_times": {"this_property": ["Our DFT code, r²SCAN DFPT permittivity and Born charges with their ground state (8 atoms, 147 k-points, further k-points of its own for the field's response): 74 s on 4 vCPUs (AMD EPYC 9R45).", "Our DFT code, RPA@r²SCAN dielectric matrix at one q-point with its ground state (8 atoms, 4 k-points, 802 empty bands, 150 eV screening cutoff): 15 s on 16 vCPUs (AMD EPYC).", "Our DFT code, DD-RSH-CAM single point (8 atoms, 75 k-points): 42 s on 16 vCPUs (AMD EPYC).", "Our DFT code, DD-RSH-CAM's screened stand-in single point with band energies (8 atoms, 75 k-points, bands at 2 k-points): 60 s on 16 vCPUs (AMD EPYC).", "Our DFT code, r²SCAN single point (8 atoms, 75 k-points): 12 s on 4 vCPUs (Intel Xeon Platinum 8488C).", "Our DFT code, HSE06 single point with band energies (8 atoms, 75 k-points, bands at 2 k-points): 62 s on 16 vCPUs (AMD EPYC).", "Our DFT code, r²SCAN single point with band energies (8 atoms, 5×5×5 k-mesh, bands at 4 k-points): 7 s on 4 vCPUs (Intel Xeon 6975P-C).", "Our DFT code, r²SCAN DFPT Γ-point phonons, permittivity and Born charges with their ground state (8 atoms, 147 k-points, further k-points of its own for the field's response): 2.2 min on 4 vCPUs (Intel Xeon 6975P-C).", "pydefect, finite-size charge corrections, 23 runs: 2 to 3 s each on 4 vCPUs, summing to 51 s.", "Its runs, timed or not, include those on the perfect crystal, and the semilocal search for the defect's structures."]}}